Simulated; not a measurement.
{"formula": "La2Co2Cu", "space_group": "Immm", "property": "electric field gradients and quadrupole couplings", "method": {"name": "r²SCAN", "program": "dft", "known_error": "In our tests on 74 crystals, none a known magnet or with a U, 83 quadrupole couplings lay typically 10% from the measured ones, but small ones can be far off, and in four salts with nearly degenerate d orbitals Fe's Mössbauer splittings were mostly 1.6 to 3 times too large."}, "notes": ["The gradients are for atoms at rest. Vzz is the tensor's principal value of largest size. A coupling is the size of eQVzz/h, for the isotope's tabulated quadrupole moment Q (Stone, IAEA, INDC(NDS)-0833, 2021).", "The gradients are those of the magnetic state, whose order, uneven filling of the orbitals or slight distortion can give a site a gradient or an asymmetry that the structure's symmetry forbids. Where it makes a site's atoms differ, the largest is given. An NQR line leaves out the hyperfine field of that order, which would split it.", "The remaining notes are on the crystal's structure and ground state.", "r²SCAN puts the magnetic metals Cr, Fe and Co too low in energy beside many of their compounds, so one that has been made can seem unstable, most of all where that element is among its competing phases.", "r²SCAN can give a metal moments that are too large, or that the real one lacks, and can choose the wrong order."], "caution": "Some of these results are doubtful; see the notes after them.", "structure": {"cell": {"a": 4.557, "b": 4.802, "c": 9.137}, "sites": [["La", "4i", 0, 0, 0.3106], ["Co", "4g", 0, 0.2503, 0], ["Cu", "2b", 0, 0.5, 0.5]], "relaxed_in": "r²SCAN", "starting_structure": "a guess, made by putting other elements into a known structure and scaling its cell"}, "values": {"sites": {"La": {"Vzz_1e21_V_per_m2": 9.88, "asymmetry": 0.59, "isotope": "139La", "quadrupole_coupling_size_MHz": 49.2, "highest_NQR_line_MHz": 10.2}, "Co": {"Vzz_1e21_V_per_m2": -2.78, "asymmetry": 0.5, "isotope": "59Co", "quadrupole_coupling_size_MHz": 28.2, "highest_NQR_line_MHz": 5.9}, "Cu": {"Vzz_1e21_V_per_m2": -7.82, "asymmetry": 0.1, "Vzz_axis": "along a", "isotope": "63Cu", "quadrupole_coupling_size_MHz": 41.6, "highest_NQR_line_MHz": 20.8}}}, "ground_state": {"method": "r²SCAN", "program": "dft", "energy_above_hull_meV_per_atom": 87, "magnetic_order": "antiferromagnetic"}, "notes_on_the_results": {"notes": ["By Löwdin's projections, Cu's d orbitals hold 9.68 electrons, and dxy + dx²−y² − (dxz + dyz)/2 − dz² is 0.00, with z along the axis of Vzz. These counts move charge from anions to cations, so they compare only between sites with like neighbours, and to about 0.03 electron. A positive imbalance makes Vzz more positive, but uneven p orbitals, which aren't counted, often outweigh it.", "At La and Co, a coarser mesh of k-points may change the gradient by up to a quarter, or by 0.04 × 10²¹ V/m² where it is small.", "The remaining notes are on the crystal's structure and ground state.", "The crystal's relaxation moved far from the starting structure."]}, "run_times": {"this_property": ["r²SCAN single point with electric field gradients, 2 runs (10 atoms, spin-polarised): 48 s (900 k-points) and 98 s (2,002 k-points) on 16 vCPUs (AMD EPYC).", "r²SCAN single point (10 atoms, 480 k-points, spin-polarised): 50 s on 16 vCPUs (AMD EPYC).", "Together these used 52 vCPU-minutes."]}}